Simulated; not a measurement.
{"subject": "Diffusion of one Cl adatom on Rh(100)", "series": ["Adatoms on Rh(100), in which the adatom changes", "Cl adatoms on metals' fcc (100) faces, in which the substrate's metal changes"], "substrate": "The cell has Rh₈₀ and one adatom, in 10.71 × 10.71 Å at 90°, and is 23.1 Å high. It was cut from the fcc crystal (a = 3.788 Å in r²SCAN+rVV10), with close-packed rows along x, and its lowest 32 atoms are held. The clean slab was relaxed in each semilocal method, also from one random shake, which found nothing lower by over 0.02 eV. No other reconstruction was tried, whatever the real face does.", "method": {"r²SCAN+rVV10": "Plane-wave PAW in the DFT code, with a cutoff of 450 eV (the middle of a smooth one), 3 × 3 k-points centred on Γ, Gaussian smearing of 0.15 eV extrapolated to zero, and a dipole correction. Sites and saddles were run without spin, unless a test of each found a lower magnetic state. Each site and saddle is converged to 0.03 eV/Å on DFT's own forces, and each saddle's DFT curvature along its path is negative or nearly zero, unless a doubt says otherwise. Forces had an SCF tolerance of 1e-6 eV an atom, which is looser than the default. Each energy had the default, and the program's search for lower electronic states.", "PBEsol": "Converged in the same way at its own lattice constant (-0.2%), with a cutoff of 420 eV. Its points began at r²SCAN+rVV10's, and it had no search of its own for other sites or paths.", "RPBE": "Converged in the same way at its own lattice constant (+1.7%), with a cutoff of 420 eV. Its points began at r²SCAN+rVV10's, and it had no search of its own for other sites or paths.", "search": "The learned potential PET-MAD-S v1.6.0 and then PET-OMat-S v1.0.0, corrected to this case's 8 r²SCAN+rVV10 points, proposed the structures. From 5 unlike places it found 1 site and traced 1 path between sites. Exchange with the surface's atoms isn't covered. Every energy here is DFT's, but which sites a saddle joins, and the stability of each point in other directions, rest on that corrected potential.", "left_out": "The energies have no zero-point or thermal part, and no spin–orbit coupling. The cell is neutral, and the surface has no defects but those named."}, "known_errors": ["Against 87 measured barriers on flat faces, mostly of metals, r²SCAN+rVV10's median error is 26% (0.08 eV), more often too high than too low, which misses our mark of 20%. Between cases that share an adatom or a substrate and differ by over 0.1 eV, it has the right order in 169 of 186 pairs, with a mean error of 47% of the mean difference. The measurements have errors too, and those of different laboratories sometimes differ severalfold. On the 67 that all three have, the median errors are 25% in r²SCAN+rVV10, 26% in PBEsol and 19% in RPBE.", "Against 26 measured adsorption energies of metal atoms, nearly all on metals, r²SCAN+rVV10's median error is 26% (0.53 eV; always guessing the measured median gives 15%), and it binds too strongly in 21. That misses our mark of 10%.", "A harder search from other starts, begun on another potential, was made for 24 random cases of this sort. It changed none of 31 barriers by over 0.03 eV, and 2 more had a value in only one of the searches. Rearranged structures are only met by chance, and it met one over 0.1 eV below the usual search's lowest in 1 of those cases. In one its lowest site was 1.6 eV (20%) higher.", "In 15 random cases on flat metals, two more layers with a finer k-mesh and more vacuum changed barriers by a mean of 0.01 eV (2% of their mean size) and at most 0.03 eV, and adsorption energies by a mean of 0.04 eV (1% or less of their mean size) and at most 0.14 eV. In 1 case the larger cell gave no barrier. In one more the two cells' lowest sites were unlike structures, 2.8 eV apart.", "In 11 random cases on flat metals, a wider cell changed barriers by a mean of 0.01 eV (3% of their mean size) and at most 0.07 eV, and adsorption energies by a mean of 0.04 eV (1% of their mean size) and at most 0.11 eV. In one more the two cells' lowest sites were unlike structures, 1.1 eV apart."], "meanings": "An adsorption energy is from the clean slab and the free atom, and is negative where the atom binds. A barrier for hopping is the highest saddle on the lowest route that was found from the adatom's lowest site to a copy of it, less that site's energy. A structure counts as rearranged, and not as a site, if an atom of the slab has left its place, or if the adatom lies over 2 Å below where it would touch the slab from above (by covalent radii).", "doubts": ["Some of these results are doubtful; see the notes after them."], "energies_eV": {"barrier for hopping, in the easiest direction": {"r²SCAN+rVV10": 0.24, "PBEsol": 0.27, "RPBE": 0.092}, "adsorption energy": {"r²SCAN+rVV10": -4.056, "PBEsol": -4.112, "RPBE": -3.2}}, "agreement_between_methods": ["The barrier for hopping spans 0.178 eV among these 3 methods, or 89% of their mean size.", "The adsorption energy spans 0.912 eV among these 3 methods, or 24% of their mean size.", "They agree on the sign of each energy that more than one of them gives."], "rates_per_second": {"about": "At 25, 100, 250 and 400 °C, for crossing one copy of that saddle from the site that its barrier counts from, by transition-state theory with no tunnelling or recrossing. Every method takes r²SCAN+rVV10's prefactors, which treat the adatom alone, on a held slab, as a quantum harmonic oscillator. The prefactors haven't been checked against measurements, and an error of 0.1 eV in a barrier changes a rate 49-fold at 25 °C and 5.6-fold at 400 °C.", "hopping, in the easiest direction": {"prefactor": "1.9e12, 1.9e12, 1.9e12, 1.9e12 (from vibrations of 3.6, 3.6 and 6.2 THz at the site, and 5.3 and 7.7 THz across the saddle)", "note": "The barrier is under 3 kT from 100 °C in RPBE. The motion is then no longer by separate hops, and the rate is only a scale.", "r²SCAN+rVV10": "1.6e8, 1.1e9, 9.3e9, 3.1e10", "PBEsol": "5.1e7, 4.3e8, 4.8e9, 1.8e10", "RPBE": "5.2e10, 1.1e11, 2.5e11, 3.9e11", "fastest_over_slowest": "1.0e3, 2.5e2, 52, 22"}}, "routes_in_r²SCAN+rVV10": {"barrier for hopping, in the easiest direction": "Routes of this height span the whole plane. On the corrected potential one of them has 1 move, of 2.7 Å, and advances by (0.0, 2.7) Å."}, "sites_and_saddles_in_r²SCAN+rVV10": {"lowest site": {"place": "a fourfold hollow", "nearest_neighbours_A": "4 Rh at 2.51", "height_over_the_clean_slab's_outermost_atom_A": 1.61, "most_displaced_atom_of_the_slab": "Rh, by 0.06 Å", "adatom's_Bader_charge_e": -0.44, "adatom's_Hirshfeld_moment_muB": 0.0, "change_in_the_work_function_eV": -0.04, "atoms_around_the_adatom_A": "Cl 0.00 0.00 0.00; Rh 1.38 -1.38 -1.59; Rh -1.38 -1.38 -1.59; Rh 1.38 1.38 -1.59; Rh -1.38 1.38 -1.59; Rh 0.00 0.00 -3.42"}, "saddle of the hop": {"energy_over_the_lowest_site_eV": 0.24, "place": "a bridge", "nearest_neighbours_A": "2 Rh at 2.35", "height_over_the_clean_slab's_outermost_atom_A": 1.95, "most_displaced_atom_of_the_slab": "Rh, by 0.10 Å", "adatom's_Bader_charge_e": -0.44, "adatom's_Hirshfeld_moment_muB": 0.0, "change_in_the_work_function_eV": 0.08, "adatom's_rough_share_of_the_motion_along_the_path": 0.99, "atoms_around_the_adatom_A": "Cl 0.00 0.00 0.00; Rh -1.41 0.00 -1.88; Rh 1.41 0.00 -1.88; Rh -1.35 2.70 -1.96; Rh 1.35 2.70 -1.96; Rh -1.35 -2.70 -1.96; Rh 1.35 -2.70 -1.96; Rh 0.00 1.34 -3.75; Rh 0.00 -1.34 -3.75"}}, "clean_surface": {"work_function_eV": {"r²SCAN+rVV10": 5.21, "PBEsol": 5.24, "RPBE": 4.9}, "top_layer's_d_band_centre_from_the_Fermi_level_eV": {"r²SCAN+rVV10": {"Rh": -1.83}}}, "free_atom": {"moment_muB": {"r²SCAN+rVV10": 1.0, "PBEsol": 1.0, "RPBE": 1.0}}, "notes_on_the_results": {"doubts": ["For the lowest site, saddle of the hop and clean slab, the program warned in r²SCAN+rVV10 that it couldn't rule out a lower magnetic state."]}, "run_times": ["r²SCAN+rVV10 relaxation of a bulk metal in the DFT code (1 atoms): 9 s on 8 vCPUs (AMD EPYC).", "r²SCAN+rVV10 relaxation of a clean slab (80 atoms): 1,579 s on 16 vCPUs (AMD EPYC).", "search for sites and paths on the learned potential PET-MAD-S v1.6.0 (81 atoms): 110 s on 8 vCPUs (AMD EPYC).", "r²SCAN+rVV10 single points that steer the search in the DFT code, 2 runs (81 atoms): 12 to 13 s each on one H100.", "search for sites and paths on the learned potential PET-OMat-S v1.0.0, corrected to the DFT points so far, 3 runs (81 atoms): 44 to 95 s each on 8 vCPUs (AMD EPYC, Intel Xeon).", "r²SCAN+rVV10 points that settle a minimum, and its search for lower states, in the DFT code (81 atoms): 122 s on one H100.", "r²SCAN+rVV10 points that settle a saddle, and its search for lower states, in the DFT code (81 atoms): 130 s on one H100.", "r²SCAN+rVV10 single point of a clean slab, with the search for lower states, in the DFT code (80 atoms): 1,683 s on 16 vCPUs (AMD EPYC).", "r²SCAN+rVV10 states of a free atom in the DFT code (1 atoms): 175 s on 8 vCPUs (AMD EPYC).", "r²SCAN+rVV10 single points for the adatom's vibrations in the DFT code, 2 runs (81 atoms): 21 to 25 s each on one H100.", "PBEsol relaxation of a bulk metal in the DFT code (1 atoms): 8 s on 8 vCPUs (AMD EPYC).", "PBEsol relaxation of a clean slab, 2 runs (80 atoms): 23 to 301 s each on 16 vCPUs (AMD EPYC).", "PBEsol single point of a clean slab, with the search for lower states, in the DFT code (80 atoms): 259 s on 16 vCPUs (AMD EPYC).", "PBEsol states of a free atom in the DFT code (1 atoms): 29 s on 8 vCPUs (AMD EPYC).", "PBEsol points that settle a minimum, and its search for lower states, in the DFT code (81 atoms): 41 s on one H100.", "PBEsol points that settle a saddle, and its search for lower states, in the DFT code (81 atoms): 30 s on one H100.", "RPBE relaxation of a bulk metal in the DFT code (1 atoms): 8 s on 8 vCPUs (AMD EPYC).", "RPBE relaxation of a clean slab, 2 runs (80 atoms): 21 to 274 s each on 16 vCPUs (AMD EPYC).", "RPBE single point of a clean slab, with the search for lower states, in the DFT code (80 atoms): 300 s on 16 vCPUs (AMD EPYC).", "RPBE states of a free atom in the DFT code (1 atoms): 31 s on 8 vCPUs (AMD EPYC).", "RPBE points that settle a minimum, and its search for lower states, in the DFT code (81 atoms): 27 s on one H100.", "RPBE points that settle a saddle, and its search for lower states, in the DFT code (81 atoms): 42 s on one H100."]}